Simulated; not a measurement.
{"formula": "Pd4SnSi3", "space_group": "Pm", "property": "Bader charges", "method": {"name": "r²SCAN, with Bader's analysis of the density", "program": "our DFT code", "known_error": "In our tests on over 100 crystals, our DFT code's and VASP's mean charges of an element differed by 0.01 e in the median, and by about 0.3 e at most, in perchlorates, where our DFT code's match a calculation with all the electrons."}, "notes": ["Sites are numbered by element in the order of the structure's list, and are given only where an element's atoms differ by 0.05 e or more.", "A Bader charge is not an oxidation state: in a salt it's usually smaller, and in an alloy it also counts how the atoms share the space.", "Our own script averages the atoms' charges, and gives any maximum of the density on a bond between two like atoms of a non-metal or metalloid to those atoms.", "Electrons between the atoms, as in an electride, count as an atom's unless the density has a maximum there.", "The values leave out spin–orbit coupling.", "The remaining notes are on the crystal's structure and ground state.", "r²SCAN puts grey tin, the reference for Sn, about 0.1 eV per atom too far below white tin, the metal (against the real difference in Mehl et al., arXiv:2010.07168). So a metal's formation energy can be about 0.1 eV too high for each Sn atom, as our fit to measured intermetallics also finds, with a wide scatter. That changes its energy above the hull only where elemental Sn is a competing phase."], "structure": {"cell": {"a": 5.751, "b": 3.552, "c": 6.268, "beta": 90.15}, "sites": [["Pd", "1a", 0, 0, 0], ["Pd", "1a", 0.4848, 0, 0.9009], ["Pd", "1b", 0.0099, 0.5, 0.4087], ["Pd", "1b", 0.4728, 0.5, 0.5473], ["Sn", "1a", 0.6705, 0, 0.2944], ["Si", "1a", 0.1703, 0, 0.6372], ["Si", "1b", 0.2986, 0.5, 0.1243], ["Si", "1b", 0.8065, 0.5, 0.7831]], "relaxed_in": "r²SCAN", "starting_structure": "a calculated one from the Open Quantum Materials Database"}, "values": {"mean_charges_e": {"Pd": -0.6, "Sn": 0.66, "Si": 0.58}, "charges_of_unlike_sites_e": {"Pd1": -0.62, "Pd2": -0.54, "Pd3": -0.67, "Pd4": -0.57, "Si1": 0.71, "Si2": 0.47, "Si3": 0.56}, "mean_basin_volumes_Å3": {"Pd": 17.5, "Sn": 17.6, "Si": 13.5}}, "ground_state": {"method": "r²SCAN", "program": "our DFT code", "energy_above_hull_meV_per_atom": 48, "magnetic_order": "none"}, "run_times": {"this_property": ["Our DFT code, r²SCAN single point with Bader charges (8 atoms, 672 k-points): 18 s on 16 vCPUs (AMD EPYC)."]}}